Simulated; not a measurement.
{"formula": "Cs2KGa3F12", "space_group": "R-3m", "property": "Bader charges", "method": {"name": "r²SCAN, with Bader's analysis of the density", "program": "our DFT code", "known_error": "In our tests on over 100 crystals, our DFT code's and VASP's mean charges of an element differed by 0.01 e in the median, and by about 0.3 e at most, in perchlorates, where our DFT code's match a calculation with all the electrons."}, "notes": ["A Bader charge is not an oxidation state: in a salt it's usually smaller, and in an alloy it also counts how the atoms share the space.", "Our own script averages the atoms' charges, and gives any maximum of the density on a bond between two like atoms of a non-metal or metalloid to those atoms.", "The remaining notes are on the crystal's structure and ground state.", "The gap of a halide in r²SCAN is typically 25 to 35% too narrow, by our tests."], "structure": {"cell": {"a": 7.381, "c": 18.525}, "sites": [["Cs", "6c", 0, 0, 0.385], ["K", "3a", 0, 0, 0], ["Ga", "9d", 0.5, 0, 0.5], ["F", "18h", 0.1266, 0.8734, 0.157], ["F", "18h", 0.1522, 0.8478, 0.7354]], "relaxed_in": "r²SCAN", "starting_structure": "a calculated one from the Alexandria database"}, "values": {"mean_charges_e": {"Cs": 0.95, "K": 0.9, "Ga": 2.21, "F": -0.78}, "mean_basin_volumes_Å3": {"Cs": 36.7, "K": 18.8, "Ga": 6.5, "F": 15.0}}, "ground_state": {"method": "r²SCAN", "program": "our DFT code", "energy_above_hull_meV_per_atom": 0, "magnetic_order": "none"}, "run_times": {"this_property": ["Our DFT code, r²SCAN single point with Bader charges (18 atoms, 5×5×5 k-mesh): 27 s on 4 vCPUs (Intel Xeon)."]}}